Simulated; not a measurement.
{"formula": "BaSrYSbO6", "space_group": "P222", "property": "refractive index and optical absorption", "method": {"name": "r²SCAN by independent particles, moved to HSE06's gap, without excitons, local fields, phonons or spin–orbit coupling", "program": "dft", "known_error": "In our tests on 54 crystals with direct gaps over 1.2 eV, it missed the refractive index measured below the gap by 3% on average, while Abbe numbers were about a quarter too high, and absorption near the edge was often only half the measured."}, "notes": ["If p, d or f levels of Sb form a band edge, spin–orbit coupling mixes them, which can brighten a weak or forbidden transition, though not one that parity forbids.", "The remaining notes are on the crystal's structure and ground state.", "The gap in r²SCAN is typically 20 to 30% too narrow, by our tests."], "caution": "The crystal's structure or ground state is in some doubt; see the notes after the results.", "structure": {"cell": {"a": 8.356, "b": 8.343, "c": 8.365}, "sites": [["Ba", "1a", 0, 0, 0], ["Ba", "1b", 0.5, 0, 0], ["Ba", "1c", 0, 0.5, 0], ["Ba", "1h", 0.5, 0.5, 0.5], ["Sr", "1d", 0, 0, 0.5], ["Sr", "1e", 0.5, 0.5, 0], ["Sr", "1f", 0.5, 0, 0.5], ["Sr", "1g", 0, 0.5, 0.5], ["Y", "4u", 0.2502, 0.2504, 0.7484], ["Sb", "4u", 0.2499, 0.2508, 0.2529], ["O", "4u", 0.0138, 0.2753, 0.2405], ["O", "4u", 0.2313, 0.2794, 0.4872], ["O", "4u", 0.2232, 0.0146, 0.278], ["O", "4u", 0.2622, 0.2293, 0.0154], ["O", "4u", 0.2816, 0.4857, 0.225], ["O", "4u", 0.4855, 0.2208, 0.2725]], "relaxed_in": "r²SCAN", "starting_structure": "a calculated one from the Materials Project"}, "values": {"refractive_index_at_long_wavelengths": 1.9, "electronic_permittivity": 3.61, "refractive_index_at_589_nm": 1.93, "birefringence_at_long_wavelengths": 0.003, "birefringence_at_589_nm": 0.003, "abbe_number": 47, "onset_of_direct_absorption_at_1_per_μm_eV": 6.16, "onset_above_band_gap_eV": 0.56, "onset_of_direct_absorption_at_10_per_μm_eV": 6.63, "direct_absorption_at_589_nm_per_μm": 0, "efficiency_of_an_ideal_solar_cell_0.5_μm_thick_by_direct_absorption_percent": 0.0}, "ground_state": {"method": "r²SCAN", "program": "dft", "energy_above_hull_meV_per_atom": 15, "magnetic_order": "none"}, "notes_on_the_results": {"notes": ["Every transition is moved up by 0.96 eV, which makes the least direct gap 5.61 eV, as in HSE06. That is also its band gap.", "The transition across r²SCAN's least direct gap, at Γ, is forbidden or nearly so: its Kane energy 2|p|²/m is under 0.01 eV. The first transition at that point whose mean Kane energy is 1 eV or more lies 0.57 eV higher.", "Direct absorption that is under 1 per μm, but can still matter in a thick piece, begins at the least direct gap of 5.61 eV.", "The polarisations' onsets lie close together: their spread, from where one reaches 1 per μm to where all do, is 0.03 eV.", "Up to 13 eV, the mean ε₂, smoothed by 0.1 eV, has peaks of 4.9 at 8.0 eV and 5.0 at 10.0 eV.", "The onsets share the error of HSE06's gap. In our tests on crystals other than halides to which it gave 4 to 6 eV, HSE06 missed 14 measured band gaps by 0.4 eV on average, nearly always too narrow, and 28 edges of absorption by as much, either way.", "The remaining notes are on the crystal's structure and ground state.", "Learned potentials relaxed some other structures of this formula and put them higher, and DFT didn't calculate them, so one may still be lower."]}, "run_times": {"this_property": ["HSE06 single point with band energies (40 atoms, 3×3×3 k-mesh, bands at 7 k-points): 60 s on 32 vCPUs (AMD EPYC).", "r²SCAN single point with independent-particle optics (40 atoms, 36 k-points, 18-point k-mesh for the optics, 347 bands, k·p interpolation between the k-points): 74 s on 16 vCPUs (AMD EPYC).", "r²SCAN single point with independent-particle optics (40 atoms, 36 k-points, 1 k-point for the optics, 137 empty bands): 36 s on 16 vCPUs (AMD EPYC).", "Together these used 61 vCPU-minutes."]}}